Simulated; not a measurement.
{"formula": "LaMg2Pd4Al", "space_group": "R-3m", "property": "orbital make-up of the electronic states", "method": {"name": "r²SCAN, with Löwdin's projections of the states", "program": "our DFT code", "known_error": "In our tests on 61 crystals, our DFT code and VASP agreed within 0.05 eV on a centre and 1 point on a share nine times in ten, but another choice of orbitals often changes a share by 10 to 60% of itself, and typically moves a centre by 0.1 eV, or by 0.3 for an early metal's d and 0.7 for a metal's p."}, "notes": ["Our DFT code projects the states on free atoms' orbitals, made orthogonal by Löwdin's method, and our own script averages over energy, so counts and shares are approximate.", "A shell's centre is the mean energy of the middle 80% of its filled states, over all its element's atoms, and its marks are the means around their 10% and 90% points. Its count includes its share of the bonds, so a formally empty shell has one too.", "Energies are from the Fermi level, and states are counted down to −12 eV, or −17 for La 5d and Al 3p. A shell may have gaps between its marks, so its centre is a mean and needn't be a level. Weight in a distant band can pull a mark far out, and the centre too.", "Densities of states are of both spins, and are converged to about 5%, except beside narrow peaks and in dips. Those at the Fermi level are averaged over about 0.1 eV, so beside a steep edge they take in its tail.", "The d shell of La is wide enough to take in part of the neighbours' states, so its weight in the filled states and at the Fermi level can be too high.", "The f shell of La is empty in the free atom, so its count is mixed in from other states, and its weight in the filled states and at the Fermi level depends much on the projection."], "caution": "Some of these results are doubtful; see the notes after them.", "values": {"filled_shells": {"La 5d": {"electrons_per_atom": 2.1, "centre_eV": -1.86, "lower_mark_eV": -4.2, "upper_mark_eV": -0.2}, "La 4f": {"electrons_per_atom": 0.2, "centre_eV": -1.78, "lower_mark_eV": -3.8, "upper_mark_eV": -0.1}, "Pd 4d": {"electrons_per_atom": 9.5, "centre_eV": -3.33, "lower_mark_eV": -4.6, "upper_mark_eV": -2.2}, "Al 3p": {"electrons_per_atom": 2.4, "centre_eV": -3.79, "lower_mark_eV": -5.8, "upper_mark_eV": -0.5}}, "states_at_the_fermi_level_per_eV_per_atom": 0.47, "mean_states_per_eV_per_atom_in_ranges_from_the_fermi_level": {"−1.5 to 0 eV": 0.38, "−0.3 to 0 eV": 0.55, "0 to 0.3 eV": 0.38, "0 to 1.5 eV": 0.47}, "shares_at_the_fermi_level_percent": {"La 5d": 25, "Pd 4d": 16, "Al 3p": 14, "La 4f": 3, "the rest": 42}, "states_at_the_fermi_level_per_eV_per_atom_of_its_element": {"La 5d": 0.93, "La 4f": 0.1, "Pd 4d": 0.15, "Al 3p": 0.55}}, "structure": {"cell": {"a": 4.396, "c": 26.472}, "sites": [["La", "3a", 0, 0, 0], ["Mg", "6c", 0, 0, 0.2358], ["Pd", "6c", 0, 0, 0.1348], ["Pd", "6c", 0, 0, 0.4044], ["Al", "3b", 0, 0, 0.5]], "relaxed_in": "r²SCAN", "starting_structure": "a calculated one from the Alexandria database"}, "ground_state": {"method": "r²SCAN", "program": "our DFT code", "energy_above_hull_meV_per_atom": 61, "magnetic_order": "none"}, "notes_on_the_results": {"notes": ["Within 1.5 eV of the Fermi level the density of states, per eV and atom and averaged over about 0.1 eV, is highest (0.59) at −0.15 eV. Within 1.5 eV of the Fermi level it is lowest (0.19) at −1.40 eV.", "The rest of the states lies in shells that aren't named, such as most elements' outer s, or in no orbital, as between the atoms. At the Fermi level it is so large that the named shells are a poor description. Most metals' empty p shells aren't projected on, so their neighbours' counts and shares take in part of that weight."]}, "run_times": {"this_property": ["Our DFT code, r²SCAN single point with density of states (8 atoms, 10×10×10 k-mesh, 17×17×17 k-mesh for the density of states): 32 s on 16 vCPUs (Intel Xeon)."]}}